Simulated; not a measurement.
{"material": "GaN with Sr on 4.17% of the cation sites and Ti on 4.17% of the cation sites, stress-free", "wanted": "its permittivity, stiffness and piezoelectric constants", "series": ["GaN with 2 X on cation sites and 2 Ti on cation sites, in a cell of 48 formula units, stress-free: the element X changes", "GaN with 2 Sr on cation sites and 2 X on cation sites, in a cell of 48 formula units, stress-free: the element X changes", "GaN with n Sr on cation sites and n Ti on cation sites, in a cell of 48 formula units, stress-free: the number n changes"], "method": "Plane-wave PAW DFT in our DFT code, at 0 K, in a neutral periodic cell of 48 formula units, Ga44Sr2Ti2N48, with a smooth cutoff centred at 570 eV (510 in HSE06). Structures were searched with the learned potential PET-MAD, and relaxed on the forces of r²SCAN+rVV10. The cations are in one fixed quasi-random arrangement. The cell's a and c are relaxed, and it keeps its hexagonal shape. Values in r²SCAN, PBEsol, LDA and HSE06 are each relaxed again in that functional, on its own lattice. Gaps are between the last filled and the first empty level on four k-points that include Γ, after a search for lower electronic states. Optical permittivities and Born charges are by perturbation theory, on k-points that our DFT code refines. The ions' harmonic response, the stiffness and the Berry phases are by finite differences on a shifted 2×2×2 k-mesh, and in HSE06 on those four points.", "definitions": "Permittivities are relative and at fixed strain, stiffnesses are at fixed field, and piezoelectric constants are the proper ones. All are those of one domain, with no part from moving walls, hopping defects or a change of phase. Axis 3 is c, from a cation to the anion that it bonds along c, and the tensors are averaged about it. d33f = e33/C33 and e31f = e31 − e33·C13/C33 are a clamped film's, kt² = e33²/(e33² + ε₀·ε33·C33), and the sound speed is the longitudinal one at open circuit. The effective polar frequency is that at which one vibration with all the Born charges' strength would give the ions' part of the permittivity. The shifts are means along axis 3, for a field or a strain along it, and linearity is tested only there. Coordinations are Hoppe's effective ones.", "known_errors": ["Mean errors of r²SCAN+rVV10 against measurements at room temperature, with marks that were set beforehand: undoped wurtzites' stiffness, 5% on 15 values (mark 10%); undoped wurtzites' piezoelectric constants, 17% on 6 values (mark 20%); undoped wurtzites' static permittivity, 8% on 5 values (mark 15%); d33 in wurtzite alloys other than AlScN, 57% on 4 values (mark 30%), which misses; their gain in d33, 37% on 6 changes with doping (mark 50%); wurtzites' optical permittivity, 12% on 11 values (mark 10%) and 37% on 5 changes with doping (mark 50%), which misses.", "For GaN alone, the sizes were off by these amounts: static permittivity +0 to +1% (2 values); stiffness −2 to +5% (5 values); optical permittivity +1% (1 value).", "Most alloys' measured values are films' or resonators', and laboratories differ by up to about half, so that error may not all be the method's. Strained films, GaN's piezoelectric constants and hosts other than AlN, GaN and ZnO weren't checked against measurements.", "Against denser k-meshes, in three alloys, the semilocal permittivities, stiffnesses and e33 moved by 0.2% at most, and the shears' e by under 2%.", "In 8 polar cells VASP, along our DFT code's patterns of shifts, differed on average by 12.6% in the ions' part of ε33, 1.2% in e33 and 0.3% in C33.", "In 12 nitride alloys, the standard deviation between two or three quasi-random arrangements was 0 to 8% in e33, 1 to 12% in d33f and 0 to 5% in ε33."], "phases": {"wurtzite": {"static_permittivity_33": {"r²SCAN+rVV10": 11.5, "r²SCAN": 11.59, "PBEsol": 12.22, "LDA": 11.74, "HSE06": 11.19}, "static_permittivity_11": {"r²SCAN+rVV10": 10.22, "r²SCAN": 10.3, "PBEsol": 10.85, "LDA": 10.46, "HSE06": 9.89}, "optical_permittivity_33": {"r²SCAN+rVV10": 5.82, "r²SCAN": 5.8, "PBEsol": 6.35, "LDA": 6.16, "HSE06": 5.43}, "optical_permittivity_11": {"r²SCAN+rVV10": 5.63, "r²SCAN": 5.62, "PBEsol": 6.13, "LDA": 5.96, "HSE06": 5.27}, "e33_C_per_m2": {"r²SCAN+rVV10": 0.84, "r²SCAN": 0.78, "PBEsol": 0.81, "LDA": 0.87, "HSE06": 0.81}, "e31_C_per_m2": {"r²SCAN+rVV10": -0.4, "r²SCAN": -0.36, "PBEsol": -0.39, "LDA": -0.43, "HSE06": -0.37}, "e15_C_per_m2": {"r²SCAN+rVV10": -0.31, "r²SCAN": -0.28, "PBEsol": -0.29, "LDA": -0.32, "HSE06": -0.29}, "d33_pm_per_V": {"r²SCAN+rVV10": 3.4, "r²SCAN": 3.1, "PBEsol": 3.5, "LDA": 3.5, "HSE06": 3.2}, "d31_pm_per_V": {"r²SCAN+rVV10": -1.6, "r²SCAN": -1.5, "PBEsol": -1.7, "LDA": -1.7, "HSE06": -1.5}, "d15_pm_per_V": {"r²SCAN+rVV10": -3.6, "r²SCAN": -3.2, "PBEsol": -3.6, "LDA": -3.8, "HSE06": -3.2}, "d33f_pm_per_V": {"r²SCAN+rVV10": 2.4, "r²SCAN": 2.24, "PBEsol": 2.44, "LDA": 2.48, "HSE06": 2.31}, "e31f_C_per_m2": {"r²SCAN+rVV10": -0.65, "r²SCAN": -0.59, "PBEsol": -0.63, "LDA": -0.69, "HSE06": -0.61}, "thickness_coupling_kt2_percent": {"r²SCAN+rVV10": 1.9, "r²SCAN": 1.7, "PBEsol": 1.8, "LDA": 2.0, "HSE06": 1.9}, "C33_GPa": {"r²SCAN+rVV10": 350, "r²SCAN": 346, "PBEsol": 331, "LDA": 353, "HSE06": 350}, "C11_GPa": {"r²SCAN+rVV10": 326, "r²SCAN": 323, "PBEsol": 308, "LDA": 328, "HSE06": 330}, "C12_GPa": {"r²SCAN+rVV10": 135, "r²SCAN": 130, "PBEsol": 127, "LDA": 137, "HSE06": 131}, "C13_GPa": {"r²SCAN+rVV10": 105, "r²SCAN": 101, "PBEsol": 99, "LDA": 108, "HSE06": 103}, "C44_GPa": {"r²SCAN+rVV10": 86, "r²SCAN": 86, "PBEsol": 81, "LDA": 85, "HSE06": 89}, "sound_speed_along_c_km_per_s": {"r²SCAN+rVV10": 7.74, "r²SCAN": 7.72, "PBEsol": 7.54, "LDA": 7.69, "HSE06": 7.76}, "gap_eV": {"r²SCAN+rVV10": 2.06, "r²SCAN": 2.06, "PBEsol": 1.6, "LDA": 1.8, "HSE06": 2.97}, "lattice_constants_A": {"r²SCAN+rVV10": [3.214, 5.21], "r²SCAN": [3.222, 5.221], "PBEsol": [3.219, 5.218], "LDA": [3.189, 5.172], "HSE06": [3.222, 5.213]}, "what_explains_them_in_r²SCAN+rVV10": {"c_over_a": 1.621, "mean_u": 0.3777, "least_and_most_buckling_of_a_column_A": [0.41, 0.7], "volume_per_cation_site_A3": 23.31, "density_g_per_cm3": 5.954, "by_element": {"Ga": {"coordination": 4.0, "bond_A": 1.95, "bader_charge_e": 1.66, "born_charge_11_33_e": [2.67, 2.8], "shift_against_N_pm_per_MV_per_cm": 0.26, "shift_against_N_pm_per_percent_of_strain": 0.78}, "Sr": {"coordination": 4.0, "bond_A": 2.358, "bader_charge_e": 1.44, "born_charge_11_33_e": [2.32, 2.41], "shift_against_N_pm_per_MV_per_cm": 0.17, "shift_against_N_pm_per_percent_of_strain": 2.91}, "Ti": {"coordination": 3.9, "bond_A": 1.927, "bader_charge_e": 2.04, "born_charge_11_33_e": [3.34, 3.85], "shift_against_N_pm_per_MV_per_cm": 0.24, "shift_against_N_pm_per_percent_of_strain": 1.62}, "N": {"coordination": 3.9, "bond_A": 1.95, "bader_charge_e": -1.66, "born_charge_11_33_e": [-2.68, -2.83]}}, "largest_shear_stress_that_the_held_shape_leaves_GPa": 0.4, "effective_polar_frequency_11_33_per_cm": [537, 509], "ions'_part_of_the_permittivity_33": {"linear": 5.68, "between fields of ±1 MV/cm": 5.68}, "with_the_ions_clamped": {"e33_C_per_m2": -0.89, "C33_GPa": 430}, "ions'_part_of_e33_C_per_m2": {"linear": 1.73, "between strains of ±0.5%": 1.73}}}}, "changes": {"from": "GaN, stress-free", "the wurtzite phase's static permittivity along c": {"r²SCAN+rVV10": 0.96, "r²SCAN": 0.96, "PBEsol": 1.03, "LDA": 1.04, "HSE06": 0.91, "methods_agree_on_the_sign": "yes"}, "the wurtzite phase's e33, in C/m²": {"r²SCAN+rVV10": 0.05, "r²SCAN": 0.05, "PBEsol": 0.06, "LDA": 0.06, "HSE06": 0.04, "methods_agree_on_the_sign": "yes"}, "the wurtzite phase's d33 with its plane clamped, in pm/V": {"r²SCAN+rVV10": 0.44, "r²SCAN": 0.42, "PBEsol": 0.48, "LDA": 0.5, "HSE06": 0.39, "methods_agree_on_the_sign": "yes"}, "the wurtzite phase's thickness coupling kt², in %": {"r²SCAN+rVV10": 0.3, "r²SCAN": 0.3, "PBEsol": 0.3, "LDA": 0.3, "HSE06": 0.3, "methods_agree_on_the_sign": "yes"}, "the wurtzite phase's C33, in GPa": {"r²SCAN+rVV10": -54, "r²SCAN": -53, "PBEsol": -51, "LDA": -56, "HSE06": -51, "methods_agree_on_the_sign": "yes"}}, "r²SCAN+rVV10_structure_of_the_wurtzite_phase": {"cell_A": [[9.643, 0.0, 0.0], [0.0, 11.135, 0.0], [0.0, 0.0, 10.419]], "fractional_positions": {"Ga": "0.9986 0.0016 0.0014; 0.1657 0.2512 0.9979; 0.0005 0.1671 0.2500; 0.1622 0.4151 0.2486; 0.9989 0.9990 0.4995; 0.1647 0.2559 0.4991; 0.0000 0.1675 0.7489; 0.1612 0.4176 0.7481; 0.0000 0.4996 0.9984; 0.1652 0.7479 0.9999; 0.0016 0.6648 0.2517; 0.1622 0.9149 0.2473; 0.9927 0.5001 0.5034; 0.1579 0.7502 0.5009; 0.9986 0.6653 0.7492; 0.1612 0.9154 0.7596; 0.3332 0.9990 0.9985; 0.5031 0.2495 0.0073; 0.3314 0.1719 0.2448; 0.5005 0.4147 0.2501; 0.5015 0.2496 0.4943; 0.3329 0.1595 0.7571; 0.3331 0.5004 0.0085; 0.5003 0.7473 0.9969; 0.3303 0.6692 0.2495; 0.5046 0.9169 0.2465; 0.5055 0.7494 0.5004; 0.3274 0.6726 0.7468; 0.5017 0.9141 0.7578; 0.6691 0.0001 0.9999; 0.8331 0.2487 0.9984; 0.6696 0.1648 0.2507; 0.8377 0.4132 0.2506; 0.6711 0.9970 0.5002; 0.8333 0.2473 0.5006; 0.6660 0.1583 0.7467; 0.8353 0.4165 0.7503; 0.6696 0.5003 0.0046; 0.8351 0.7514 0.9977; 0.8350 0.9203 0.2523; 0.6764 0.5006 0.4991; 0.8363 0.7536 0.5003; 0.6733 0.6693 0.7487; 0.8370 0.9173 0.7501", "Sr": "0.3365 0.0071 0.5024; 0.4949 0.4135 0.7475", "Ti": "0.3252 0.5049 0.4880; 0.6685 0.6686 0.2494", "N": "0.9982 0.0022 0.1875; 0.1625 0.2520 0.1840; 0.0014 0.1669 0.4389; 0.1565 0.4226 0.4361; 0.0013 0.0022 0.6890; 0.1688 0.2504 0.6892; 0.0002 0.1671 0.9369; 0.1691 0.4186 0.9371; 0.9990 0.5003 0.1864; 0.1652 0.7472 0.1867; 0.9952 0.6624 0.4391; 0.1402 0.9029 0.4273; 0.9987 0.4989 0.6902; 0.1610 0.7533 0.6895; 0.9990 0.6656 0.9380; 0.1622 0.9144 0.9478; 0.3334 0.9997 0.1921; 0.5050 0.2484 0.1932; 0.3299 0.2046 0.4214; 0.5042 0.4237 0.4450; 0.3301 0.9918 0.7285; 0.4974 0.2135 0.6732; 0.3349 0.1696 0.9457; 0.5015 0.4183 0.9744; 0.3306 0.5008 0.1987; 0.5003 0.7456 0.1865; 0.3322 0.6726 0.4375; 0.5299 0.9011 0.4259; 0.3004 0.5176 0.6633; 0.5009 0.7475 0.6890; 0.3329 0.6649 0.9368; 0.5038 0.9138 0.9463; 0.6703 0.0003 0.1860; 0.8339 0.2494 0.1870; 0.6690 0.1641 0.4371; 0.8351 0.4117 0.4364; 0.6692 0.9920 0.6894; 0.8315 0.2490 0.6890; 0.6665 0.1661 0.9368; 0.8332 0.4159 0.9398; 0.6715 0.5034 0.1966; 0.8340 0.7508 0.1892; 0.6718 0.6653 0.4331; 0.8352 0.9177 0.4387; 0.6947 0.5140 0.6789; 0.8375 0.7538 0.6879; 0.6690 0.6661 0.9395; 0.8348 0.9167 0.9385"}}, "run_times": ["one phase's search with PET-MAD, and its r²SCAN+rVV10 relaxations in our DFT code, 2 runs (96 atoms): 124 to 155 s each on 8 vCPUs (AMD EPYC, Intel Xeon).", "r²SCAN+rVV10 relaxations and responses to fields and strains, for 1 phase, in our DFT code (96 atoms): 3,336 s on 16 vCPUs (Intel Xeon).", "the phases relaxed again in r²SCAN, in our DFT code, with steps from PET-MAD (96 atoms): 94 s on 8 vCPUs (Intel Xeon).", "r²SCAN relaxations and responses to fields and strains, for 1 phase, in our DFT code (96 atoms): 5,976 s on 16 vCPUs (Intel Xeon).", "the phases relaxed again in PBEsol, in our DFT code, with steps from PET-MAD (96 atoms): 46 s on 8 vCPUs (Intel Xeon).", "PBEsol relaxations and responses to fields and strains, for 1 phase, in our DFT code (96 atoms): 6,677 s on 16 vCPUs (Intel Xeon).", "the phases relaxed again in LDA, in our DFT code, with steps from PET-MAD (96 atoms): 45 s on 8 vCPUs (AMD EPYC).", "LDA relaxations and responses to fields and strains, for 1 phase, in our DFT code (96 atoms): 1,406 s on 16 vCPUs (AMD EPYC).", "HSE06 relaxations and responses to fields and strains, for 1 phase, in our DFT code (96 atoms): 8,470 s on 16 vCPUs (Intel Xeon)."]}